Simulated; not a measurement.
{"formula": "Tl2NiGeO6", "space_group": "C2/m", "property": "altermagnetism and spin splitting", "method": {"name": "r²SCAN+U (U = 2.4 eV on Ni)", "program": "dft", "known_error": "Its classing of a given order agreed with a second analysis for all 137 antiferromagnets in our tests, so it is as sure as the calculated order and structure."}, "notes": ["These values belong to the calculated collinear order, which may well not be the real one, and another order would have others.", "The values leave out spin–orbit coupling.", "The remaining notes are on the crystal's structure and ground state.", "In our tests on oxides of divalent Mn or Ni, the gap in r²SCAN with a U was mostly too narrow, by up to 1.8 eV.", "r²SCAN+U can choose the wrong magnetic order, or give one to a crystal that really has none."], "values": {"is_altermagnet": false, "largest_spin_moment_within_a_sphere_μB": 1.7}, "structure": {"cell": {"a": 9.405, "b": 5.431, "c": 5.279, "beta": 124}, "sites": [["Tl", "4i", 0.2495, 0, 0.727], ["Ni", "2a", 0, 0, 0], ["Ge", "2d", 0, 0.5, 0.5], ["O", "4i", 0.2659, 0, 0.1413], ["O", "8j", 0.0677, 0.2572, 0.3308]], "relaxed_in": "r²SCAN+U (U = 2.4 eV on Ni)", "starting_structure": "a calculated one from the Alexandria database"}, "ground_state": {"method": "r²SCAN+U", "program": "dft", "energy_above_hull_meV_per_atom": 53, "magnetic_order": "antiferromagnetic"}, "notes_on_the_results": {"notes": ["In the calculated order, spins are opposed in all of the Ni–Ni pairs at 5.28 Å and in 3/5 at 5.43 Å. The real crystal's pattern can be another.", "It isn't an altermagnet, since a translation takes one spin's atoms to the other's, which makes the two spins' bands the same at every k-point. None of the orders that were searched is one.", "The remaining notes are on the crystal's structure and ground state.", "The crystal's relaxation began in space group C2 with 10 atoms in the primitive cell, and ended within 0.03 Å of the higher symmetry of space group C2/m."]}}